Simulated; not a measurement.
{"formula": "MoO2", "space_group": "P4_2/mnm", "property": "core-level shift in X-ray photoemission", "of": {"line": "Mo 3d", "reference": "molybdenum, in space group 229"}, "method": {"name": "r²SCAN without a U or spin–orbit coupling, with a core electron lifted to the Fermi level on one atom in a supercell of 48 atoms, and the valence electrons relaxed (ΔSCF). Our own script subtracts the reference crystal's result", "program": "VASP 6.6.1", "known_error": "Our only tests on magnets were ten lines of Fe, Co, Ni, NiO, Co₃Sn₂S₂, CuBi₂O₄ and VN (to which r²SCAN gives moments), of which divalent Cu's lay 1.5 eV below the measured one, and the others from 0.7 below to 0.4 above, while in ionic oxides without moments most lines were about 1 eV too high. Those tests didn't try a hole again from a larger moment. The reference was allowed no moments, and allowing them could change this shift."}, "notes": ["A positive shift is a higher binding energy than the reference's. The initial-state part is from the level's depth in the ground state, and the screening part is positive where the hole is screened less well than in the reference. Satellites, vibrations and surfaces are left out.", "The reference was calculated at its measured structure.", "The remaining notes are on the crystal's structure and ground state.", "r²SCAN+U can choose the wrong magnetic order, or give one to a crystal that really has none."], "caution": "Some of these results are doubtful; see the notes after them.", "values": {"binding_energy_from_the_fermi_level_eV": 229.08, "binding_energy_shift_eV": 1.18, "initial_state_part_eV": 1.11, "screening_part_eV": 0.06, "counted_from": "the Fermi level", "reference_counted_from": "the Fermi level"}, "structure": {"cell": {"a": 4.654, "c": 3.202}, "sites": [["Mo", "2a", 0, 0, 0], ["O", "4f", 0.3034, 0.3034, 0]], "relaxed_in": "r²SCAN+U (U = 2.7 eV on Mo)", "starting_structure": "a calculated one from the Materials Project"}, "ground_state": {"method": "r²SCAN+U", "program": "our DFT code", "energy_above_hull_meV_per_atom": 0, "magnetic_order": "ferromagnetic"}, "notes_on_the_results": {"notes": ["The spins were started in the crystal's ferromagnetic order, but without its U. The reference, molybdenum, is calculated with no moments allowed, so any shift includes what the moments themselves do. The calculated moment on Mo, if it is real, would split the line into a multiplet. That is left out, since the level is averaged over both spins, so a spectrum's tallest peak may lie elsewhere. The hole changes its atom's valence moment from 1.2 to 1.8 μB. A real line then has satellites, and this is the energy of its best screened part.", "A magnetic oxide or halide that has no gap here may be a false metal, whose orbitals can rearrange throughout the supercell once the hole lowers the symmetry, and so make the hole too cheap. A cell of 24 atoms gives the same cost within 0.1 eV, which shows no sign of such a rearrangement. It doesn't tell whether the real crystal has a gap.", "The level's depth is from the crystal's own cell, and the screening part from two runs of the supercell with the same settings, with the hole and without. There the hole's atom is a species of its own, and the others may have softer PAW files. A first run of the hole, continued from the ground state, lowered its atom's moment to 0.3 μB, so a second was minimised directly, from about 1.5 μB more than the atom has in the ground state, on another patched build of the same VASP. That one is 0.62 eV lower, and is the one taken. The hole in the smaller cell had a second run too. The times include both. No other start was tried.", "The remaining notes are on the crystal's structure and ground state.", "Learned potentials relaxed some other structures of this formula and put them higher, and DFT didn't calculate them, so one may still be lower.", "The crystal comes out as a metal with its U, which suits insulators: a U favours moments, and an order of charges or orbitals that would open a gap can be missed.", "A U works against bonds between atoms of Mo or W, and favours moments in their place: in our tests with r²SCAN, it removed the pairs of MoO₂'s measured structure, and took the real La₂Mo₂O₇ from 9 to 67 meV per atom above the hull. Here such atoms have moments and lie near enough to bond, so those moments, the structure and any gap may be false, and the crystal may seem more stable than it is."]}, "run_times": {"this_property": ["VASP, r²SCAN ground state with its core levels, 2 runs: 26 s (1 atom, 24×24×24 k-mesh) and 98 s (6 atoms, 1,296 k-points, spin-polarised) on 16 vCPUs (AMD EPYC).", "VASP, r²SCAN ΔSCF core-level binding energy from a ground state and a core-hole run, 3 runs: from 4.3 min (27 atoms, 4×4×4 k-mesh) to 42 min (48 atoms, 75 k-points, spin-polarised) on 16 vCPUs (AMD EPYC), summing to 59 min.", "VASP, r²SCAN core-hole run by direct minimisation, 2 runs (75 k-points, spin-polarised): 4.8 min (24 atoms) and 26 min (48 atoms) on 16 vCPUs.", "Together these used 25 vCPU-hours.", "Its runs, timed or not, include those on its reference."]}}